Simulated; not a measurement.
{"reaction": "AlBr3 → AlBr2 + Br", "what": "Loss of Br from aluminium tribromide as a radical, in the gas", "about": "Each species is calculated as one uncharged molecule in vacuum, in its lowest form found, whatever its form in a real solid, liquid or vapour. Molecules are chosen to fill series, and some have never been made.", "series": ["Loss of Br from MBr3 as a radical, in the gas", "Loss of X from AlX3 as a radical, in the gas", "Loss of Br from AlBrZ2 as a radical, in the gas", "Loss of Br from AlBrₙH₃₋ₙ as a radical, in the gas", "Loss of Br from AlBrₙ as a radical, in the gas"], "method": {"program": "The DFT code, in Gaussian basis sets, with all electrons and scalar relativity (X2C).", "structures": "Shapes, conformers and spins were searched with the learned potential OrbMol-v2. The lowest few of each spin were then relaxed in PBE0-D3(BJ), which also gave the harmonic vibrations. That used x2c-TZVPPall on C and H, and the energies' basis on other atoms.", "energies": "Single points on those structures, each with a search for lower electronic states, in x2c-TZVPPall (quadruple zeta from K on) with added diffuse functions, and with no counterpoise correction. Open shells are unrestricted, and so is a singlet where that lowers it. Each species has the spin that is lowest in ωB97M-V, which is the main method. ωB97M(2) is a double hybrid.", "CCSD(T)": "On restricted Hartree–Fock orbitals, in x2c-TZVPPall, plus MP2's change on going to x2c-QZVPPall with added diffuse functions. Hf to Hg instead have cc-pwCVTZ-PP and cc-pwCVQZ-PP, with core potentials. The valence is correlated, with any shells just under it, and the rest is frozen. It isn't extrapolated to a complete basis.", "thermal_terms": "An ideal gas at 1 bar, of rigid rotors with PBE0-D3(BJ)'s unscaled harmonic vibrations. The entropy of modes under about 100 cm⁻¹ is damped by Grimme's formula. Only one conformer counts, so entropies and free energies of floppy molecules are rough. All the methods share these terms, and the spin–orbit shift.", "charges_and_bond_orders": "Intrinsic charges and spin populations come from the DFT code's own form of intrinsic atomic orbitals, and bond orders are Wiberg–Mayer indices in similar orbitals.", "spin_orbit_coupling": "Only degenerate radicals' first-order lowering is counted, from their PBE0 orbitals, or for a free atom from the DFT code's built-in PBE atom."}, "check_against_measurements": "This reaction counts as unchecked, as the check had too few cases like it. On 36 measured main-group bond enthalpies (nearly all to H, halogens or alkyls, and none of them to Ga or In), ωB97M-V is off by a mean of 10 kJ/mol (3.1%), and passes the marks that were set beforehand.", "check_of_the_search": "Of 139 random reactions that were searched again, with 2.5 times the effort and other random starts, 0 of 263 species and 2 of 32 saddles came out over 4 kJ/mol lower. The largest fall in a barrier was 41 kJ/mol (13%). The reaction enthalpies moved by a mean of 0.1 kJ/mol (0.04%). That leaves out 1 whose repeat hadn't ended.", "products_less_reactants": {"enthalpy_at_298_K_kJ_per_mol": {"ωB97M-V": 403.1, "PBE0-D3(BJ)": 395.5, "r²SCAN-D4": 399.0, "ωB97M(2)": 407.5, "CCSD(T)": 408.6}, "agreement": "The 5 values agree on its sign. They span 13 kJ/mol, or 3% of ωB97M-V's.", "its_parts_kJ_per_mol": {"ωB97M-V electronic energy": 421.0, "spin–orbit shift": -15.4, "PBE0-D3(BJ) zero-point energy": -4.2, "heating to 298 K": 1.7}, "PBE0-D3(BJ)_entropy_at_298_K_J_per_mol_K": 142, "ωB97M-V_Gibbs_energy_at_1_bar_kJ_per_mol": {"298 K": 361, "500 K": 332, "700 K": 302}, "D3(BJ)_dispersion's_part_of_PBE0's_value_kJ_per_mol": 5.8}, "the_broken_bond_in_PBE0-D3(BJ)": {"ligand": "Br", "distances_Å": {"Al–Br": 2.225}, "bond_order": 1.03, "relaxed_force_constant_N_per_m": 229, "ligand's_intrinsic_charge_e": -0.27, "ligand's_Bader_charge_e": -0.77, "electronic_energy_to_part_the_unrelaxed_fragments_kJ_per_mol": 413, "their_relaxation_afterwards_kJ_per_mol": {"the rest": -2, "the ligand": 0}}, "ceilings_on_the_rate": {"method": "A rough ceiling, as no path was searched: the equilibrium constant, times the rate at which the two products would rejoin if every collision of hard spheres 5 Å across did so, and at most kT/h. A barrier to rejoining, a change of spin or the need to line up makes the real rate lower, perhaps by powers of ten. It's the forward rate alone, in the high-pressure limit, so a small molecule at a reactor's pressure can be far slower, and a surface far faster. The rates aren't checked against measurements, and an error of 10 kJ/mol changes one 8-fold at 300 °C. The methods share their entropies, whose error can be tenfold too, and isn't in the spread.", "200 °C": {"log10_of_the_rate_per_s": {"ωB97M-V": -27.3, "PBE0-D3(BJ)": -26.5, "r²SCAN-D4": -26.9, "ωB97M(2)": -27.8, "CCSD(T)": -27.9}, "spread_across_methods_in_powers_of_ten": 1.4, "in_ωB97M-V": {"set_by": "the products' parting", "ΔH_kJ_per_mol": 403, "log10_of_the_prefactor_of_exp(−ΔH/RT)_per_s": 17.1}}, "300 °C": {"log10_of_the_rate_per_s": {"ωB97M-V": -19.6, "PBE0-D3(BJ)": -18.9, "r²SCAN-D4": -19.2, "ωB97M(2)": -20.0, "CCSD(T)": -20.1}, "spread_across_methods_in_powers_of_ten": 1.2, "in_ωB97M-V": {"set_by": "the products' parting", "ΔH_kJ_per_mol": 403, "log10_of_the_prefactor_of_exp(−ΔH/RT)_per_s": 17.1}}, "400 °C": {"log10_of_the_rate_per_s": {"ωB97M-V": -14.1, "PBE0-D3(BJ)": -13.5, "r²SCAN-D4": -13.8, "ωB97M(2)": -14.5, "CCSD(T)": -14.6}, "spread_across_methods_in_powers_of_ten": 1.0, "in_ωB97M-V": {"set_by": "the products' parting", "ΔH_kJ_per_mol": 402, "log10_of_the_prefactor_of_exp(−ΔH/RT)_per_s": 17.1}}}, "species": [{"species": "AlBr3", "name": "aluminium tribromide", "formula": "AlBr3", "spin": "singlet", "starts_relaxed": {"by the learned potential": 16, "by DFT, until clearly higher": 3}, "in_PBE0-D3(BJ)": {"bonds_to_the_centre": [{"ligand": "Br", "count": 3, "distances_Å": {"Al–Br": 2.225}, "bond_order": 1.03, "relaxed_force_constant_N_per_m": 229, "ligand's_intrinsic_charge_e": -0.27}], "angles_degrees": {"Br–Al–Br": [120]}, "centre's_charge_e": {"intrinsic": 0.82, "Bader": 2.31}, "dipole_moment_D": 0.0, "highest_filled_level_eV": -8.61, "orbital_gap_eV": 6.89, "zero_point_energy_kJ_per_mol": 9.5, "entropy_at_298_K_J_per_mol_K": 345, "strongest_harmonic_infrared_bands_[cm⁻¹,km/mol]": [[170, 15], [507, 283]], "atoms_Å": "Al 0.000 0.000 0.000; Br 0.593 -1.362 -1.656; Br -0.031 2.201 -0.326; Br -0.561 -0.838 1.983"}}, {"species": "AlBr2", "name": "aluminium dibromide", "formula": "AlBr2", "spin": "doublet", "⟨S²⟩_in_ωB97M-V": 0.752, "starts_relaxed": {"by the learned potential": 8, "by DFT, until clearly higher": 3}, "in_PBE0-D3(BJ)": {"bonds_to_the_centre": [{"ligand": "Br", "count": 2, "distances_Å": {"Al–Br": 2.262}, "bond_order": 1.08, "relaxed_force_constant_N_per_m": 193, "ligand's_intrinsic_charge_e": -0.28}], "angles_degrees": {"Br–Al–Br": [119]}, "centre's_charge_e": {"intrinsic": 0.57, "Bader": 1.55}, "centre's_intrinsic_spin_population": 0.79, "dipole_moment_D": 1.31, "highest_filled_level_eV": -6.55, "orbital_gap_eV": 3.16, "zero_point_energy_kJ_per_mol": 5.4, "entropy_at_298_K_J_per_mol_K": 312, "strongest_harmonic_infrared_bands_[cm⁻¹,km/mol]": [[340, 29], [462, 139]], "atoms_Å": "Al 0.000 0.000 0.000; Br -0.490 1.222 1.839; Br 2.164 -0.358 -0.554"}}, {"species": "Br", "name": "bromine atom", "formula": "Br", "smiles": "[Br]", "spin": "doublet", "⟨S²⟩_in_ωB97M-V": 0.752}], "run_times": ["search over shapes, conformers and spins, with the learned potential OrbMol-v2, 2 runs (3 to 4 atoms): 12 to 21 s each on 4 vCPUs (AMD EPYC).", "PBE0-D3(BJ) relaxations and vibrations, in the DFT code, 3 runs (1 to 4 atoms): 7 to 179 s each on 4 vCPUs (AMD EPYC, Intel Xeon).", "single points in four functionals, with PBE0's charges and bond orders, in the DFT code, 3 runs (1 to 4 atoms): 12 to 35 s each on 4 vCPUs (AMD EPYC, Intel Xeon).", "CCSD(T) in a triple-zeta basis, and MP2 in a quadruple-zeta one, in the DFT code, 2 runs (3 to 4 atoms): 23 to 26 s each on 8 vCPUs (AMD EPYC, Intel Xeon).", "CCSD(T) in a triple-zeta basis, and MP2 in a quadruple-zeta one, in the DFT code (1 atoms): 4 s on 4 vCPUs (AMD EPYC).", "PBE0-D3(BJ) single points of the two unrelaxed fragments, in the DFT code (3 atoms): 7 s on 4 vCPUs (AMD EPYC)."]}